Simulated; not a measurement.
{"formula": "Sr4SbAsO", "space_group": "I4mm", "property": "point defect", "of": {"defect": "As on O's site"}, "method": {"name": "r²SCAN+rVV10 supercell at one k-point, searched from several starting structures in PBEsol, relaxed in VASP, given its energies by single points in our DFT code, corrected for its size, and set against HSE06's band edges", "program": "VASP 6.6.1 for the supercells' structures, with our DFT code for their energies, our DFT code for the band edges and the permittivity, and pydefect 0.10.1 for the correction", "known_error": "This sort of defect wasn't checked systematically, but donors' levels deeper than 0.1 eV were 0.4 eV from measured ones on average, and anion vacancies' 0.6 eV; formation energies were 0.5 eV off for Schottky and Frenkel pairs, nearly all in halides, and a like calculation of neutral oxygen vacancies was 0.8 eV off. All those tests but the oxygen vacancies' had VASP's energies for the supercells, and not our DFT code's. The cells weren't relaxed again in our DFT code, which would usually change the energies only slightly. A capture's relaxation and emission peak are more sensitive to that."}, "notes": ["Charges from +3 to −1 were calculated, in a supercell of 56 atoms whose images lie 9.7 Å apart. There, at one mean-value k-point, away from Γ, VASP relaxed 19 defect structures with PBEsol, and then, with r²SCAN+rVV10, the best at each charge that the defect held. A relaxation stops, often at its first step in the second functional, once it is predicted to gain under 4 meV more in the first or 8 meV in the second, and that gain is counted. One that runs out of steps may have up to 50 meV left. The size correction (after Kumagai and Oba) uses a static permittivity of 14 to 21 by axis.", "O₂ is taken as no richer than at 1000 K and 1 bar, and all else is at 0 K.", "The remaining notes are on the crystal's structure and ground state.", "The gap in r²SCAN+rVV10 is typically 20 to 30% too narrow, by our tests.", "With spin–orbit coupling a gap in r²SCAN+rVV10 is usually too narrow, so it needn't be nearer the real one than the gap without."], "caution": "Some of these results are doubtful; see the notes after them.", "structure": {"cell": {"a": 4.871, "c": 17.063}, "sites": [["Sr", "2a", 0, 0, 0], ["Sr", "2a", 0, 0, 0.3498], ["Sr", "4b", 0, 0.5, 0.1608], ["Sb", "2a", 0, 0, 0.8039], ["As", "2a", 0, 0, 0.5317], ["O", "2a", 0, 0, 0.1465]], "relaxed_in": "r²SCAN+rVV10", "starting_structure": "a calculated one, made by putting other elements into a structure from the Materials Project or the Crystallography Open Database and relaxing it with the learned potential PET-OMat"}, "values": {"host_band_gap_eV": 1.74, "stable_charges": null, "transition_levels": [{"charges": "+3/+2", "above_valence_band_eV": null, "below_conduction_band_eV": null}, {"charges": "+2/+1", "above_valence_band_eV": null, "below_conduction_band_eV": null}, {"charges": "+1/0", "above_valence_band_eV": null, "below_conduction_band_eV": null}, {"charges": "0/-1", "above_valence_band_eV": 1.49, "below_conduction_band_eV": 0.25}], "formation_energy_with_fermi_level_at_valence_band_top_eV": {"+3": null, "+2": 2.11, "+1": 2.24, "0": 2.73, "-1": 4.22}, "formation_energy_with_fermi_level_in_mid_gap_eV": 2.73, "growth_for_these_energies": {"favours_the_defect": "most", "chemical_potentials_from_elements_at_0_K_eV": {"As": -1.56, "O": -5.18}, "in_equilibrium_with": ["solid Sr₄Sb₂O from the Materials Project", "solid Sr₄As₃ from the Materials Project"]}, "opposite_growth": {"chemical_potentials_from_elements_at_0_K_eV": {"As": -3.55, "O": -6.08}, "in_equilibrium_with": ["elemental Sr", "solid Sr₄Sb₂O from the Materials Project", "solid SrO from the Materials Project"], "adds_to_formation_energy_eV": 1.1}, "unpaired_electrons": {"+3": null, "+2": 1, "+1": 0, "0": 1, "-1": 0}, "capture_of_a_carrier": {"charge_before": -1, "captures": "hole", "zero_phonon_line_eV": 1.49, "relaxation_energy_eV": 1.3, "mean_phonon_energy_meV": null, "huang_rhys_factor": null, "classical_barrier_to_nonradiative_capture_eV": null, "emission_peak_if_radiative_eV": null, "emission_width_at_300_K_eV": null}}, "ground_state": {"method": "r²SCAN+rVV10", "program": "our DFT code", "energy_above_hull_meV_per_atom": 0, "magnetic_order": "none"}, "notes_on_the_results": {"notes": ["Aligned by the mean electrostatic potential, HSE06's valence-band top lies 0.21 eV below r²SCAN+rVV10's, and its conduction-band bottom 0.09 eV above r²SCAN+rVV10's, whose gap is 1.44 eV with the supercell's settings. These values leave out spin–orbit coupling, which narrows the ground state's gap by 0.13 eV. Unless it is said below, a deep level stays put while those edges move, so its depth changes by that edge's shift.", "The formation energies and levels are from single points in our DFT code with r²SCAN+rVV10, at the same k-point, on the structures that VASP relaxed: the perfect cell's and the defect's at charges of +3, +2, +1, 0 and −1, and also as the trapped hole distorts it. The elements' energies are our DFT code's too, as the chemical potentials are. The structures, the spins, the orbitals that decide which states count and the relaxation that follows a capture are VASP's. So are r²SCAN's own gap and band edges above.", "At a charge of −1, it has 6 Sr at 2.68 to 3.04 Å, where O had 5 Sr at 2.45 to 2.50 Å, and lies 0.4 Å off the site. At a charge of 0, with one unpaired electron and 74% of the atoms' spin on six Sr, it has 1 As at 2.45 Å and 2 Sr at 2.97 Å, where O had 5 Sr at 2.45 to 2.50 Å (of which 3 Sr are now 3.23 to 5.53 Å away), and lies 3.4 Å off the site, and one As atom has moved 1.2 Å away from the defect's site. At a charge of +1, it has 1 As at 2.46 Å and 2 Sr at 2.95 Å, where O had 5 Sr at 2.45 to 2.50 Å (of which 3 Sr are now 3.24 to 5.35 Å away), and lies 3.2 Å off the site, and one As atom has moved 1.1 Å away from the defect's site. At a charge of +2, with one unpaired electron and 78% of the atoms' spin on three As, it has 1 As at 2.49 Å and 2 Sr at 2.88 to 3.01 Å, where O had 5 Sr at 2.45 to 2.50 Å (of which 3 Sr are now 3.50 to 5.01 Å away), and lies 2.9 Å off the site, and one Sr atom has moved 1.1 Å away from the defect's site. At a charge of +3, it has 2 Sb at 2.72 to 2.77 Å and 3 Sr at 2.88 to 3.29 Å, where O had 5 Sr at 2.45 to 2.50 Å (of which 3 Sr are now 3.33 to 5.09 Å away), and lies 2.4 Å off the site, and one Sr atom has moved 1.2 Å away from the defect's site.", "At a charge of −1 the defect can capture a hole from the valence-band top, which frees 1.49 eV. The atoms then rearrange, by 34.9 amu^½ Å in mass-weighted distance, and give 1.30 eV to phonons, so the emission peaks at 0.19 eV. Of that relaxation, 0.14 eV is the correction for the cell's size, mostly for the ions' polarisation beyond it. The motion and its forces are only those within the cell. An atom moves by 1.5 Å or more, so that distance is too long if a like site lies nearer. By the forces that set off that motion, the phonons' mean energy is 6 meV, and so the Huang–Rhys factor is 209. That makes the band 0.21 eV wide at half its height in the cold, and 0.61 eV at 300 K. The two states' parabolas cross 0.01 eV up, which is the classical barrier to capture without light. Any error in HSE06's gap passes into these energies. One pair of parabolas doesn't describe so long a move, so the phonons' energy, the Huang–Rhys factor and the barrier can't be trusted. By these energies so much of what the capture frees goes to phonons that it would hardly give light, so its peak and width are only for information. In our tests in GaN, this method's emission peaks were 0.15 to 0.9 eV too low.", "The charge +2 came out stable by no more than this method's error, so it may not be stable at all. At a charge of 0, +1, +2 and +3 it has moved so far that it is really an interstitial beside a vacancy. Only the nearest neighbours are listed, so longer bonds may be left out.", "With two or more holes, this defect may have a lower structure than the search found, since the atoms around it can then bond or move in more ways than were tried. So the values that this is likeliest to change aren't given, and the others are for the structures that were found."]}, "run_times": {"this_property": ["Our DFT code, r²SCAN single point, 2 runs (7 atoms): 9 s (75 k-points) and 14 s (243 k-points) on 4 vCPUs (AMD EPYC).", "Our DFT code, r²SCAN single point with band energies, 6 runs (7 atoms, 75 k-points): from 7 s (bands at 6 k-points) to 19 s (bands at 50 k-points) on 4 vCPUs (AMD EPYC), summing to 62 s.", "Our DFT code, HSE06 single point (7 atoms, 72 k-points): 33 s on 16 vCPUs (AMD EPYC).", "Our DFT code, r²SCAN single point with band energies (7 atoms, 147 k-points, bands at 4 k-points): 13 s on 4 vCPUs (Intel Xeon).", "Our DFT code, r²SCAN DFPT Γ-point phonons, permittivity and Born charges with their ground state (7 atoms, 72 k-points, 576-point k-mesh for the density and further k-points of its own for the field's response): 1.9 min on 16 vCPUs (Intel Xeon).", "pydefect, finite-size charge corrections, 32 runs: 2 to 4 s each on 4 vCPUs, summing to 74 s.", "Our DFT code, r²SCAN+rVV10 single point, 7 runs (56 atoms, 1 k-point): from 28 s (charged cell) to 98 s (spin-polarised) on 4 vCPUs (Intel Xeon), summing to 6.8 min.", "Our DFT code, r²SCAN+rVV10 single point with band energies, 2 runs (7 atoms, 147 k-points): 11 s (bands at 18 k-points) and 13 s (bands at 4 k-points) on 4 vCPUs (Intel Xeon).", "Its runs, timed or not, include those on the perfect crystal, and any on an element, but not those behind its hull of competing phases."]}}